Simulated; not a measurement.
{"formula": "Sr2GaSiP", "space_group": "P2_1/m", "property": "point defect", "of": {"defect": "P on Si's site"}, "method": {"name": "DD-RSH-CAM supercell at one k-point, with the atoms held where r²SCAN+rVV10 left them after a search in PBEsol, and corrected for its size", "program": "VASP 6.6.1, with our DFT code for the band gap and the permittivities, and pydefect 0.10.1 for the correction"}, "notes": ["Charges from +1 to −1 were calculated, in a supercell of 50 atoms whose images lie 10.9 Å apart. There, at one mean-value k-point, away from Γ, VASP relaxed nine defect structures with PBEsol, and then, with r²SCAN+rVV10, the best at each charge that the defect held. A relaxation stops, often at its first step in the second functional, once it is predicted to gain under 4 meV more in the first or 8 meV in the second, and that gain is counted. One that runs out of steps may have up to 50 meV left. The size correction (after Kumagai and Oba) uses a static permittivity of 17 to 26 by axis.", "Only the nearest neighbours are listed, so longer bonds may be left out.", "A shallow level's depth isn't the hybrid's own, since the model takes its mass and permittivity from the study in r²SCAN."], "caution": "Some of these results are doubtful; see the notes after them.", "structure": {"cell": {"a": 7.446, "b": 4.199, "c": 9.317, "beta": 107.5}, "sites": [["Sr", "2e", 0.1842, 0.25, 0.4029], ["Sr", "2e", 0.231, 0.25, 0.964], ["Ga", "2e", 0.5024, 0.25, 0.7344], ["Si", "2e", 0.68, 0.25, 0.3004], ["P", "2e", 0.823, 0.25, 0.8232]], "relaxed_in": "r²SCAN+rVV10", "starting_structure": "a calculated one from the Alexandria database"}, "values": {"host_band_gap_eV": 0.42, "stable_charges": [1, 0], "further_charges_may_be_stable": true, "transition_levels": [{"charges": "+1/0", "above_valence_band_eV": 0.41, "below_conduction_band_eV": 0.01, "kind": "shallow donor"}]}, "ground_state": {"method": "r²SCAN+rVV10", "program": "our DFT code", "energy_above_hull_meV_per_atom": 102, "magnetic_order": "none"}, "notes_on_the_results": {"notes": ["VASP then ran DD-RSH-CAM on two of the defect's structures and on the perfect cell, with the atoms held. Those are the states that were stable in r²SCAN or might become so, and the hybrid hasn't tested any other charge. The valence-band top is the perfect cell's highest level, moved by r²SCAN's step from its k-point to the true top, and the gap of 0.4 eV is DD-RSH-CAM's by our DFT code. DD-RSH-CAM's share of exact exchange falls from 100% at short range to 8% at long range, which is the inverse of the crystal's electronic permittivity, and is half way between at 0.4 Å.", "As the Fermi level rises through the gap, the defect's charge goes from +1 to 0. (+1/0) is shallow: no deeper state of its electron was found, and a hydrogen-like model with a calculated band mass of 0.42 free-electron masses binds it by roughly 0.013 eV. No negative state was found to be stable in the gap.", "Counting from the valence-band top, the study from r²SCAN+rVV10's energies, in HSE06's gap of 0.4 eV, has (+1/0) shallow, about 0.013 eV from the conduction-band bottom by a hydrogen-like model.", "At a charge of +1, it has 2 Ga at 2.47 Å and 4 Sr at 3.41 to 3.46 Å, where Si had 2 Ga at 2.47 Å and 4 Sr at 3.38 to 3.45 Å.", "In DD-RSH-CAM some of the charge is in a band at a charge of 0, so that state is left out.", "At a charge of −1 the extra electrons spread widely from each of the search's usual starting structures that settled in PBEsol, whose conduction band lies too low. So three distorted starting structures were relaxed again at a k-point where that band lies 0.25 eV higher. None gave a settled structure with those electrons localised in the gap. A DX centre isn't ruled out.", "These further numbers aren't settled. A state at a charge of 0 isn't counted, since some of the charge is in a band. If it is counted, then by DD-RSH-CAM's own states, at +1 and 0, (+1/0) lies 0.00 eV inside the conduction band. The energy of so spread an electron depends on the cell. At its one k-point, the perfect crystal's lowest empty level lies 0.24 eV above the conduction-band bottom, and the electron gains up to 0.13 eV by exchange with itself.", "The remaining notes are on the crystal's structure and ground state.", "In r²SCAN+rVV10, a gap as narrow as this crystal's is often half the real one, or less."], "on_the_method": {"known_error": "This sort of defect wasn't checked systematically, but donors' levels deeper than 0.1 eV were 0.4 eV from measured ones on average, and anion vacancies' 0.2 eV."}}, "run_times": {"this_property": ["Our DFT code, r²SCAN DFPT permittivity and Born charges with their ground state (10 atoms, 144 k-points, further k-points of its own for the field's response): 2.9 min on 16 vCPUs (Intel Xeon).", "Our DFT code, RPA@r²SCAN dielectric matrix at one q-point with its ground state (10 atoms, 2 k-points, 1,159 empty bands, 150 eV screening cutoff): 27 s on 16 vCPUs (Intel Xeon).", "Our DFT code, DD-RSH-CAM single point (10 atoms, 70 k-points): 4.1 min on 16 vCPUs (Intel Xeon).", "Our DFT code, DD-RSH-CAM's screened stand-in single point with band energies, 4 runs (10 atoms, 70 k-points): from 3.9 min (bands at 3 k-points) to 11 min (bands at 14 k-points) on 16 vCPUs (Intel Xeon), summing to 26 min.", "Our DFT code, r²SCAN single point, 2 runs (10 atoms): 6 s (36 k-points) and 14 s (144 k-points) on 4 vCPUs (AMD EPYC).", "Our DFT code, r²SCAN single point with band energies (10 atoms, 90 k-points, bands at 157 k-points): 9 s on 16 vCPUs (AMD EPYC).", "Our DFT code, r²SCAN single point with band energies, 2 runs (10 atoms): 15 s (90 k-points, bands at 35 k-points) and 36 s (72 k-points, bands at 4 k-points) on 4 vCPUs.", "Our DFT code, HSE06 single point with band energies, 4 runs (10 atoms, 70 k-points): from 1.9 min (bands at 4 k-points) to 9.0 min (bands at 8 k-points) on 16 vCPUs, summing to 18 min.", "Our DFT code, r²SCAN DFPT Γ-point phonons, permittivity and Born charges with their ground state (10 atoms, 144 k-points, further k-points of its own for the field's response): 3.4 min on 16 vCPUs (AMD EPYC).", "pydefect, finite-size charge corrections, 9 runs: 2 to 3 s each on 4 vCPUs (AMD EPYC), summing to 19 s.", "Its runs, timed or not, include those on the perfect crystal, and the semilocal search for the defect's structures."]}}